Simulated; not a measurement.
{"property": "the formation energy of a kink in a step, from a kinked vicinal face", "crystal": "fcc Ir", "terrace": "(110)", "step": "the step along [1-10]", "kinked_faces": "(15 17 -3)", "series": ["Kinks in the step along [1-10] on Ir(110), by the kinks' spacing", "Kinks every 3 periods in the step along [1-10] between the (110) terraces of fcc crystals, by the crystal"], "method": "Plane-wave PAW DFT in VASP 6.6.1, in r²SCAN+rVV10, PBEsol, RPBE and LDA, with the dataset Ir (made for PBE), a cutoff of 400 eV and 0.3 eV of first-order Methfessel–Paxton smearing, from which the energies are extrapolated to none. In rVV10, b is 11.95. PBEsol relaxed the atoms, keeping their symmetry, until no force passed 0.009 eV/Å, with rough real-space projectors and at least 9 k-points in the whole zone. Each method's energy is a single point on that structure, stretched to the method's own bulk lattice, on at least 48 k-points in PBEsol and as dense a mesh in the others. Each slab's energy includes a small correction for the truncation of its Ewald sum. The runs have no spin. There is no spin–orbit, zero-point or thermal term. No reconstruction was tried, though some real faces and edges have one.", "definitions": "At a kink a step moves sideways by one row of atoms. Its energy is that of a vicinal face with regularly kinked steps, less that of its terraces, from flat slabs, and less that of the same length of straight step, from a vicinal face with nearly the same terraces' width and thickness. It includes the kinks' interaction at this spacing. The distance between thermal kinks is an estimate for independent single kinks with no vibrational entropy: a × (1 + exp(ε/kT)/2), where a is the spacing of the edge's atoms and ε is the kink's energy. Each slab was cut from the bulk crystal with a centre of inversion, so that its two faces are alike, and no atom is held. Lengths are in Å, and atoms are listed from the outermost in. Neighbours are those within 3.25 Å as cut. An atom's move and the mean change in its distances to them are from the slab as cut. Its d centre is the mean energy of its filled d states, relative to the Fermi level.", "kink_energy_meV": {"r²SCAN+rVV10": 350, "PBEsol": 362, "RPBE": 307, "LDA": 368}, "changes_in_PBEsol's_kink_energy_in_numerical_checks": {"slabs about 9.5 Å thick in place of 12.5": "+85 meV (23%)", "a k-mesh about 1.25 times as coarse each way": "+3 meV (1%)", "slabs about 18 Å thick in place of 12.5": "+4 meV (1%)"}, "trial_with_spin": "In r²SCAN+rVV10, on the relaxation's k-mesh and begun with 1 μB on each transition-metal atom, the thinner kinked slab kept no moment over 0.05 μB.", "mean_distance_between_thermal_kinks_nm": {"25 °C": {"r²SCAN+rVV10": 110000.0, "PBEsol": 180000.0, "RPBE": 21000.0, "LDA": 230000.0}, "200 °C": {"r²SCAN+rVV10": 730.0, "PBEsol": 970.0, "RPBE": 250.0, "LDA": 1100.0}, "400 °C": {"r²SCAN+rVV10": 57.0, "PBEsol": 69.0, "RPBE": 27.0}}, "in_PBEsol": {"kinked_slabs": [{"kinks'_spacing_ang": 8.1, "terraces'_mean_width_ang": 10.2, "missing_neighbours_per_kink_beyond_the_straight_step's": 1.0, "fall_in_the_kink's_energy_by_relaxation_meV": 83, "face": "(15 17 -3)", "thickness_in_the_terrace's_layers": 9.3, "cell_ang": [[8.995, 0.0, 0.0], [2.862, 9.35, 0.0], [0.0, 0.0, 24.2]], "upper_face's_atoms_that_lack_neighbours": ["Ir at 7.03 4.38 18.03; 6 neighbours; moved by +0.08 +0.02 -0.19; bonds -3.6%; d centre -2.79 eV", "Ir at 9.42 3.26 17.88; 7 neighbours; moved by +0.01 +0.04 -0.17; bonds -2.7%; d centre -3.00 eV", "Ir at 2.88 2.12 17.73; 7 neighbours; moved by +0.02 +0.04 -0.16; bonds -2.4%; d centre -2.95 eV", "Ir at 5.33 0.95 17.59; 7 neighbours; moved by +0.01 +0.02 -0.13; bonds -2.2%; d centre -2.91 eV", "Ir at 10.64 9.15 17.42; 7 neighbours; moved by +0.01 +0.01 -0.13; bonds -2.4%; d centre -2.95 eV", "Ir at 4.09 8.00 17.25; 7 neighbours; moved by +0.00 +0.01 -0.13; bonds -2.4%; d centre -2.94 eV", "Ir at 6.52 6.81 17.14; 8 neighbours; moved by -0.02 -0.04 -0.08; bonds -1.5%; d centre -3.08 eV", "Ir at 8.99 5.69 16.98; 9 neighbours; moved by +0.00 -0.02 -0.06; bonds -1.6%; d centre -3.35 eV", "Ir at 2.45 4.53 16.82; 9 neighbours; moved by +0.00 -0.03 -0.06; bonds -1.5%; d centre -3.35 eV", "Ir at 4.91 3.42 16.74; 10 neighbours; moved by +0.00 +0.01 +0.03; bonds -0.4%; d centre -3.43 eV", "Ir at 7.36 2.24 16.58; 11 neighbours; moved by +0.00 -0.03 +0.04; bonds -0.5%; d centre -3.71 eV", "Ir at 0.83 1.11 16.40; 11 neighbours; moved by +0.01 -0.01 +0.02; bonds -0.4%; d centre -3.73 eV", "Ir at 6.14 9.31 16.26; 11 neighbours; moved by +0.01 -0.03 +0.05; bonds -0.2%; d centre -3.67 eV", "Ir at 8.58 8.16 16.09; 11 neighbours; moved by +0.00 -0.03 +0.05; bonds -0.2%; d centre -3.67 eV", "Ir at 11.03 7.02 15.93; 11 neighbours; moved by -0.01 -0.03 +0.06; bonds -0.3%; d centre -3.69 eV", "Ir at 4.47 5.89 15.75; 11 neighbours; moved by -0.02 -0.01 +0.04; bonds -0.3%; d centre -3.69 eV"]}], "straight_slab": {"terraces'_width_ang": 9.6, "face": "(5 5 -1)", "atoms": {"Ir": 23}, "thickness_in_the_terrace's_layers": 9.2, "cell_ang": [[2.712, 0.0, 0.0], [1.356, 9.684, 0.0], [0.0, 0.0, 23.8]], "upper_face's_atoms_that_lack_neighbours": ["Ir at 2.71 3.08 17.65; 7 neighbours; moved by +0.00 +0.05 -0.16; bonds -2.4%; d centre -2.93 eV", "Ir at 1.36 8.94 17.14; 7 neighbours; moved by +0.00 +0.01 -0.13; bonds -2.3%; d centre -2.93 eV", "Ir at 1.36 5.09 16.68; 9 neighbours; moved by +0.00 -0.03 -0.06; bonds -1.5%; d centre -3.34 eV", "Ir at 1.36 1.32 16.24; 11 neighbours; moved by +0.00 -0.01 +0.04; bonds -0.4%; d centre -3.72 eV", "Ir at 2.71 7.19 15.72; 11 neighbours; moved by +0.00 -0.02 +0.06; bonds -0.1%; d centre -3.65 eV"]}}, "bulk_lattices_ang": {"r²SCAN+rVV10": {"a": 3.848}, "PBEsol": {"a": 3.835}, "RPBE": {"a": 3.888}, "LDA": {"a": 3.826}}, "run_times": ["r²SCAN+rVV10 fit of a bulk lattice, in VASP (1 atoms): 113 s on 16 vCPUs (AMD EPYC).", "PBEsol fit of a bulk lattice, in VASP (1 atoms): 34 s on 16 vCPUs (AMD EPYC).", "RPBE fit of a bulk lattice, in VASP (1 atoms): 33 s on 16 vCPUs (AMD EPYC).", "LDA fit of a bulk lattice, in VASP (1 atoms): 56 s on 16 vCPUs (AMD EPYC).", "PBEsol relaxation of a slab, in VASP, 16 runs (6 to 23 atoms): 159 to 2,095 s each on 16 vCPUs (AMD EPYC, Intel Xeon).", "r²SCAN+rVV10 single point of a slab, in VASP, 15 runs (6 to 23 atoms): 471 to 5,634 s each on 16 vCPUs (AMD EPYC, Intel Xeon).", "PBEsol relaxation of a slab, in VASP, 4 runs (33 to 106 atoms): 434 to 3,985 s each on 32 vCPUs (AMD EPYC).", "r²SCAN+rVV10 single point of a slab, in VASP, 2 runs (56 to 74 atoms): 1,314 to 14,039 s each on 32 vCPUs (AMD EPYC).", "PBEsol single point of a slab, in VASP, 17 runs (6 to 23 atoms): 193 to 2,957 s each on 16 vCPUs (AMD EPYC, Intel Xeon).", "PBEsol single point of a slab, in VASP, 5 runs (33 to 106 atoms): 621 to 8,339 s each on 32 vCPUs (AMD EPYC, Intel Xeon).", "RPBE single point of a slab, in VASP, 15 runs (6 to 23 atoms): 195 to 2,224 s each on 16 vCPUs (AMD EPYC, Intel Xeon).", "RPBE single point of a slab, in VASP (74 atoms): 8,401 s on 32 vCPUs (AMD EPYC).", "LDA single point of a slab, in VASP, 15 runs (6 to 23 atoms): 206 to 3,150 s each on 16 vCPUs (AMD EPYC, Intel Xeon).", "LDA single point of a slab, in VASP (74 atoms): 4,563 s on 32 vCPUs (AMD EPYC)."]}